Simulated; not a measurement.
{"material": "Ta(110) on N-ended Ti₃AlN(001) (antiperovskite structure)", "family": "metal films on conducting carbides and nitrides", "design": {"metal": "Ta(110)", "substrate": "Ti3AlN(001):N"}, "interface": "Ta(110) on N-ended Ti₃AlN(001) (antiperovskite structure)", "metal_structure": "bcc", "model": "A clean film on a clean face, at 0 K. It is strained to a common cell with at least six of its atoms to a layer, and never to a smaller one or a multiple of that, even where the two lattices match, so it usually meets the face at many different sites. The work of adhesion is the work to part them, or twice the metal's surface energy if that is less. The contact angle follows from it by the Young–Dupré equation.", "method": "r²SCAN+rVV10 with PAW at 450 eV, in the DFT code. The learned potential PET-MAD searched for the face's reconstruction and the film's placing, and DFT relaxed the lowest that it found, with the ceramic's lower half held and the film's outer layers rigid. There is no dipole correction. Each material's crystal and surface energy, and an insulator's band edges, were calculated once beforehand, and aren't among this design's timed runs.", "check_against_measurements": {"summary": "The work of adhesion was compared with published wetting, mostly read at second hand (Samsonov 1980, Xiao 1996, Nicholas 1998, Frage 2002, and others). Nearly all is of liquid drops, whose works were divided by 0.78, the median ratio of the liquids' measured tensions to the calculated surface energies. Only six pairs on these crystals were scored, too few for a verdict. Changes between Ag, Cu, Co and Ni on TiN were 0.89 J/m² off, against 1.68 for predicting none. The one change of substrate was 2.7 J/m² off, against a single doubtful angle for Co on ZrN, so the least change is supported only for a change of metal. On TiN and TiC, Ag, Cu, Co and Sn came out 0.5 to 1.2 J/m² too high. Pairs that reacted in the laboratory or were disputed were left out, though some are allowed here, such as Co on TiC. The angle was not scored, and the height is unchecked. Those six are all on the rock salt structure. Two that were found later, Cu on Mo₂C and Ag on Ti₂SnC, were missed by 0.1 and 0.2 J/m². The second was calculated to wet fully, so its value is just twice silver's surface energy. The other structures are unchecked, as are films of Sb, Bi and compounds.", "properties": {"work of adhesion": {"bar": "missed, with an error in a change of 1.30 J/m² where at most 0.45 was allowed, on 4 independent changes where 8 were needed", "least_change_taken_as_resolved": "1.5 J/m²"}}}, "warnings": ["This face's ending names its highest atoms, or an ionic crystal's highest cation, which needn't make up its whole outer plane."], "work_of_adhesion_J_per_m2": 3.72, "work_to_part_J_per_m2": 3.72, "work_to_part_before_sides_relax_J_per_m2": 4.58, "work_to_part_by_PET_MAD_J_per_m2": 3.5, "given_back_as_sides_relax_J_per_m2": {"film": 0.33, "ceramic": 0.53}, "contact_angle_degrees": 72, "metal_surface_energy_J_per_m2": 2.86, "ceramic_surface_energy_mean_of_both_faces_J_per_m2": 2.02, "first_layer_above_highest_ceramic_atom_angstrom": 2.11, "first_layer_to_nearest_ceramic_atom": {"Ta–Ti": {"least_angstrom": 2.64, "mean_angstrom": 2.71, "film_atoms": 9, "film_atoms_near_the_least": 9, "near_means_within_angstrom": 0.35}, "Ta–Al": {"least_angstrom": 4.49, "mean_angstrom": 4.84, "film_atoms": 9, "film_atoms_near_the_least": 4, "near_means_within_angstrom": 0.35}, "Ta–N": {"least_angstrom": 2.21, "mean_angstrom": 2.87, "film_atoms": 9, "film_atoms_near_the_least": 3, "near_means_within_angstrom": 0.35}}, "in_the_top_angstrom_of_a_cell_of_the_bare_face": "1 N and 2 Ti", "area_angstrom2": 67.4, "film_principal_strains": [0.017, -0.0411], "angle_as_laid_between_film_shortest_in_plane_bond_and_face_shortest_repeat_degrees": 0.0, "k_mesh": [3, 3, 1], "crystals": ["Ti₃AlN is indexed in Pm-3m, with a = 4.105 Å, as DFT relaxed it. It started from the Materials Project's entry mp-10675, which PET-MAD relaxed first."], "structure_relaxed_by_PET_MAD": {"cell_angstrom": [[8.209, 0.0, 0.0], [0.0, 8.209, 0.0], [0.0, 0.0, 26.714]], "elements": ["Ti", "Ti", "Ti", "Ti", "Al", "Al", "Al", "Al", "Ti", "Ti", "Ti", "Ti", "Ti", "Ti", "Ti", "Ti", "N", "N", "N", "N", "Ti", "Ti", "Ti", "Ti", "Al", "Al", "Al", "Al", "Ti", "Ti", "Ti", "Ti", "Ti", "Ti", "Ti", "Ti", "N", "N", "N", "N", "Ta", "Ta", "Ta", "Ta", "Ta", "Ta", "Ta", "Ta", "Ta", "Ta", "Ta", "Ta", "Ta", "Ta", "Ta", "Ta", "Ta", "Ta", "Ta", "Ta", "Ta", "Ta", "Ta", "Ta", "Ta", "Ta", "Ta", "Ta", "Ta", "Ta", "Ta", "Ta", "Ta", "Ta", "Ta", "Ta"], "positions_angstrom": [[2.052, 2.053, 5.5], [2.052, 6.157, 5.5], [6.157, 2.053, 5.5], [6.157, 6.157, 5.5], [0.0, 0.001, 5.521], [0.0, 4.105, 5.521], [4.105, 0.001, 5.521], [4.105, 4.105, 5.521], [2.052, 0.0, 7.528], [2.052, 4.105, 7.528], [6.157, 0.0, 7.528], [6.157, 4.105, 7.528], [0.0, 2.052, 7.528], [0.0, 6.157, 7.528], [4.105, 2.052, 7.528], [4.105, 6.157, 7.528], [2.052, 2.052, 7.528], [2.052, 6.157, 7.528], [6.157, 2.052, 7.528], [6.157, 6.157, 7.528], [2.027, 2.146, 9.63], [2.036, 6.062, 9.609], [6.202, 2.165, 9.617], [6.177, 6.056, 9.602], [0.013, 0.012, 9.581], [0.0, 4.11, 9.582], [4.099, 0.011, 9.448], [4.102, 4.092, 9.478], [2.387, 8.152, 11.493], [1.526, 4.153, 11.897], [5.865, 8.268, 11.435], [6.656, 4.098, 11.967], [0.064, 1.615, 11.844], [-0.024, 6.571, 11.808], [4.088, 2.518, 11.706], [4.149, 5.63, 11.695], [2.134, 2.037, 11.835], [2.108, 6.138, 11.716], [6.144, 2.057, 11.726], [6.11, 6.22, 11.694], [8.239, 10.906, 14.325], [5.634, 9.896, 13.863], [10.94, 9.122, 13.967], [8.156, 13.552, 14.293], [5.378, 12.597, 14.299], [10.966, 11.789, 14.184], [8.225, 8.132, 14.132], [5.567, 15.228, 13.839], [10.791, 14.546, 13.865], [9.606, 9.877, 16.513], [6.821, 9.014, 16.471], [4.116, 8.09, 16.387], [9.588, 12.647, 16.545], [6.83, 11.745, 16.562], [4.107, 10.811, 16.451], [9.596, 15.379, 16.466], [6.796, 14.514, 16.512], [4.066, 13.597, 16.48], [8.203, 10.83, 18.884], [5.466, 9.917, 18.884], [10.939, 9.005, 18.884], [8.203, 13.566, 18.884], [5.466, 12.654, 18.884], [10.939, 11.742, 18.884], [8.203, 8.093, 18.884], [5.466, 15.39, 18.884], [10.939, 14.478, 18.884], [9.571, 9.917, 21.214], [6.835, 9.005, 21.214], [4.098, 8.093, 21.214], [9.571, 12.654, 21.214], [6.835, 11.742, 21.214], [4.098, 10.83, 21.214], [9.571, 15.39, 21.214], [6.835, 14.478, 21.214], [4.098, 13.566, 21.214]]}, "structure_relaxed_by_DFT": {"cell_angstrom": [[8.209, 0.0, 0.0], [0.0, 8.209, 0.0], [0.0, 0.0, 26.714]], "elements": ["Ti", "Ti", "Ti", "Ti", "Al", "Al", "Al", "Al", "Ti", "Ti", "Ti", "Ti", "Ti", "Ti", "Ti", "Ti", "N", "N", "N", "N", "Ti", "Ti", "Ti", "Ti", "Al", "Al", "Al", "Al", "Ti", "Ti", "Ti", "Ti", "Ti", "Ti", "Ti", "Ti", "N", "N", "N", "N", "Ta", "Ta", "Ta", "Ta", "Ta", "Ta", "Ta", "Ta", "Ta", "Ta", "Ta", "Ta", "Ta", "Ta", "Ta", "Ta", "Ta", "Ta", "Ta", "Ta", "Ta", "Ta", "Ta", "Ta", "Ta", "Ta", "Ta", "Ta", "Ta", "Ta", "Ta", "Ta", "Ta", "Ta", "Ta", "Ta"], "positions_angstrom": [[2.052, 2.053, 5.5], [2.052, 6.157, 5.5], [6.157, 2.053, 5.5], [6.157, 6.157, 5.5], [0.0, 0.001, 5.521], [0.0, 4.105, 5.521], [4.105, 0.001, 5.521], [4.105, 4.105, 5.521], [2.052, 0.0, 7.528], [2.052, 4.105, 7.528], [6.157, 0.0, 7.528], [6.157, 4.105, 7.528], [0.0, 2.052, 7.528], [0.0, 6.157, 7.528], [4.105, 2.052, 7.528], [4.105, 6.157, 7.528], [2.052, 2.052, 7.528], [2.052, 6.157, 7.528], [6.157, 2.052, 7.528], [6.157, 6.157, 7.528], [2.023, 2.151, 9.609], [2.021, 6.047, 9.588], [6.198, 2.173, 9.597], [6.191, 6.063, 9.573], [0.011, 0.012, 9.558], [-0.005, 4.109, 9.537], [4.092, -0.001, 9.456], [4.105, 4.096, 9.455], [2.38, 8.155, 11.533], [1.524, 4.168, 11.869], [5.852, 8.268, 11.448], [6.63, 4.099, 11.923], [0.054, 1.616, 11.804], [-0.022, 6.573, 11.778], [4.076, 2.538, 11.705], [4.139, 5.658, 11.652], [2.122, 2.058, 11.778], [2.091, 6.146, 11.68], [6.146, 2.06, 11.694], [6.108, 6.205, 11.648], [8.271, 10.904, 14.239], [5.68, 9.899, 13.836], [11.001, 9.088, 13.977], [8.099, 13.517, 14.192], [5.324, 12.595, 14.258], [10.942, 11.761, 14.134], [8.25, 8.122, 14.046], [5.58, 15.219, 13.813], [10.759, 14.518, 13.84], [9.599, 9.874, 16.485], [6.849, 8.969, 16.419], [4.132, 8.064, 16.346], [9.573, 12.636, 16.493], [6.826, 11.714, 16.513], [4.103, 10.782, 16.43], [9.597, 15.381, 16.406], [6.815, 14.484, 16.459], [4.068, 13.582, 16.461], [8.21, 10.808, 18.794], [5.473, 9.896, 18.794], [10.946, 8.984, 18.794], [8.21, 13.544, 18.794], [5.473, 12.632, 18.794], [10.946, 11.72, 18.794], [8.21, 8.072, 18.794], [5.473, 15.369, 18.794], [10.946, 14.457, 18.794], [9.578, 9.896, 21.124], [6.841, 8.984, 21.124], [4.105, 8.072, 21.124], [9.578, 12.632, 21.124], [6.841, 11.72, 21.124], [4.105, 10.808, 21.124], [9.578, 15.369, 21.124], [6.841, 14.457, 21.124], [4.105, 13.544, 21.124]]}, "run_times": ["search of a film's placings with PET-MAD (76 atoms): 40 s on 16 vCPUs (AMD EPYC).", "r²SCAN+rVV10 relaxation of a slab, 5 runs (36 to 76 atoms): 34 to 223 s each on 16 vCPUs (AMD EPYC, Intel Xeon)."]}